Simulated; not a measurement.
{"formula": "Ga3AlN4", "space_group": "P-43m", "property": "infrared spectrum", "method": {"name": "r²SCAN, from the harmonic vibrations at Γ and the Born charges", "program": "dft", "known_error": "In our tests of r²SCAN on 200 measured infrared and Raman lines of 41 crystals, half of the frequencies were within 1.6% and nine in ten within 7%, soft ones worst, but no intensity was compared with a measurement."}, "notes": ["By symmetry, the optical modes are A1 + E, seen in Raman spectra alone; 4T2, seen in both Raman and infrared spectra; and 2T1, seen in neither.", "Only a few kinds of bond are examined in naming a mode's motion, so it may also stretch others.", "The lines are at their harmonic, transverse frequencies. Stability away from Γ wasn't calculated. Intensities are areas, averaged over directions and for a mole of the formula as it's written. A relative one has the largest as 100, and is null where symmetry forbids the line. Only the main shares of the kinetic energy are given.", "The remaining notes are on the crystal's structure and ground state.", "The gap in r²SCAN is typically 20 to 30% too narrow, by our tests."], "values": {"infrared_active_lines": 4, "strongest_line_cm-1": 572, "its_intensity_km_per_mol": 5584, "total_intensity_km_per_mol": 7366, "highest_polar_longitudinal_frequency_cm-1": 792, "lines": [{"frequency_cm-1": 197, "symmetry": "T1", "relative_intensity": null, "raman_active": false, "kinetic_energy": "Ga 93%"}, {"frequency_cm-1": 242, "symmetry": "T2", "relative_intensity": 0, "raman_active": true, "kinetic_energy": "Ga 72%, Al 19%"}, {"frequency_cm-1": 420, "symmetry": "T2", "relative_intensity": 5, "raman_active": true, "kinetic_energy": "Ga 46%, Al 40%"}, {"frequency_cm-1": 572, "symmetry": "T2", "relative_intensity": 100, "raman_active": true, "kinetic_energy": "N 82%", "motion": "stretches Ga–N"}, {"frequency_cm-1": 607, "symmetry": "T1", "relative_intensity": null, "raman_active": false, "kinetic_energy": "N 93%", "motion": "stretches Ga–N"}, {"frequency_cm-1": 662, "symmetry": "T2", "relative_intensity": 26, "raman_active": true, "kinetic_energy": "N 76%, Al 24%", "motion": "stretches Al–N"}, {"frequency_cm-1": 692, "symmetry": "E", "relative_intensity": null, "raman_active": true, "kinetic_energy": "N 100%", "motion": "stretches Ga–N"}, {"frequency_cm-1": 712, "symmetry": "A1", "relative_intensity": null, "raman_active": true, "kinetic_energy": "N 100%", "motion": "stretches Al–N"}]}, "structure": {"cell": {"a": 4.466}, "sites": [["Ga", "3c", 0, 0.5, 0.5], ["Al", "1a", 0, 0, 0], ["N", "4e", 0.2447, 0.2447, 0.2447]], "relaxed_in": "r²SCAN", "starting_structure": "a calculated one from the Open Quantum Materials Database"}, "ground_state": {"method": "r²SCAN", "program": "dft", "energy_above_hull_meV_per_atom": 12, "magnetic_order": "none"}, "notes_on_the_results": {"notes": ["The Born charges, as means over directions and each element's atoms, are 2.65 for Ga, 2.57 for Al and −2.63 for N. A flat surface's strongest phonon polariton, at which the permittivity is −1, lies at 765 cm⁻¹.", "The remaining notes are on the crystal's structure and ground state.", "Another structure of this formula, one from the Materials Project in space group Pm, lies 8 meV per atom below the crystal."]}, "run_times": {"this_property": ["r²SCAN DFPT Γ-point phonons, permittivity and Born charges with their ground state (8 atoms, 256 k-points, further k-points of its own for the field's response): 11 s on 16 vCPUs (AMD EPYC)."]}}